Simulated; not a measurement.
{"fragment": "Cu(hfac)(vtms)", "formula": "CuSiC10H13O2F6", "covered_by": "Cu*, 40 in the cell, or 21.9 a nm²", "abbreviations": {"vtms": "vinyltrimethylsilane, SiC5H12", "hfac": "hexafluoroacetylacetonate, C5HO2F6"}, "face": "θ-CuAl₂(001)", "about": "Part of a network of reactions for the thermal atomic layer deposition of CuAl2 on itself. The slab was cut from the crystal at rev-vdW-DF2's lattice (a = 6.044, c = 4.870 Å), and is 7.1 Å thick, with its lowest 55% of atoms held and Al outermost. In rev-vdW-DF2 it had the lowest surface energy of 29 endings of 9 low-index faces that aren't polar, each in its smallest cell, at chemical potentials midway between those of the film's equilibria with its two neighbouring solids. In rev-vdW-DF2's tests of this slab with Cl, CO and an adatom, a finer k-mesh than the energies' moved an energy of adsorption by up to 0.07 eV (5.8%), a wider cell (where the site was the same) by 0.02 eV (1.8%), and more held layers by 0.10 eV (8.0%), where the percentages are of those energies' mean size. The film is taken to be this form of the crystal, though it may grow in another, or be amorphous.", "method": "Plane-wave PAW DFT in our DFT code. rev-vdW-DF2 made the structures and vibrations, from starts that learned potentials proposed, and r²SCAN+rVV10, optB88-vdW and RPBE are single points on those structures. optB88-vdW is close kin to rev-vdW-DF2, so their agreement shows little. RPBE has no dispersion, so it binds large fragments too weakly, to the slab and to each other. A star marks what is adsorbed. Energies are electronic, with no zero-point energy unless they say so. PET-MAD ran with D3 dispersion. The slab is Al80Cu30, with its lowest 60 atoms held, in a cell of 1.83 nm² by 30 Å, with a dipole correction. Its k-mesh is 2×2 shifted for structures and 3×3 for energies, which are extrapolated from a Gaussian smearing of 0.2 eV. Each energy had a search for lower electronic states. rev-vdW-DF2's also tested for a magnet, and the other methods have spin only where it found one. In a bond or a structure the slab's atoms are marked (s) and the layer's (l), and z is from the slab's highest atom under the layer alone. Atoms count as bonded within 1.22 times the sum of their covalent radii plus 0.1 Å, and hollows of different stacking aren't told apart. Wavenumbers are with the slab held still, so by the reduced mass the stretch of a bond to one of its atoms is too low, by up to about half where that atom is much the lighter. The layer is held still too, so the stretch of a heavy atom's bond to one of its light atoms can be several times too low. The layer serves as the surface. Its atoms stay near their places in the lowest arrangement found in which all touch the slab, and none of the slab's moves by over about 1.8 Å. Each energy is taken against that layer alone. Whatever the equation names is added to the whole layer. Whether such a layer would form, or last at a process's temperature, isn't tested here.", "the_layer_alone_in_rev-vdW-DF2": {"copies_by_their_bonds": {"Cu to 1 Al": 15, "Cu to 4 Al": 12, "Cu to 6 Al and 2 Cu": 3, "Cu to 2 Al": 3, "Cu to 3 Al and 1 Cu": 2, "Cu to 3 Al": 2, "Cu to 7 Al and 2 Cu": 1, "Cu to 6 Al and 1 Cu": 1, "Cu to 6 Al": 1}, "contacts_of_bonding_length_between_copies": {"Cu–Cu": 100}, "it_rebuilds_the_face": "It moves atoms of the slab by up to about 1.6 Å."}, "known_errors": ["Against 9 binding energies of H, O and small molecules on Ru, Rh and Ir, derived from measurements, the mean absolute error was 0.33 eV (29% of the mean size) in rev-vdW-DF2, 0.49 (43%) in r²SCAN+rVV10, 0.33 (29%) in optB88-vdW and 0.29 (25%) in RPBE. In rev-vdW-DF2, all of them were too strong. RPBE's error is mostly that of NH₃ and two alkanes, which it binds too weakly or not at all. In rev-vdW-DF2, 7 differences between them of over 0.2 eV (0.61 on average) were 25% off, and 100% had the right sign. So rev-vdW-DF2 missed our pass mark (0.2 eV and 25%, with differences under 50% off and 85% right in sign). Trends between faces are barely tested. No measured case had a halogen, a precursor or a large ligand, or was on Mo or a compound.", "In all 26 whole reactions that were checked against tabulated enthalpies (of metal halides, carbonyls and RuO₄), all four methods put the way from the gaseous precursor to the film too far uphill, by a mean 1.6 to 1.9 eV a molecule (47% to 57% of the mean size). Their spread doesn't show this error, and how it's shared among the steps is unknown.", "That check is of clean faces. Among spectators only two values were checked, water's binding among O on Ru and CO's barrier to burning among O on Rh (with 0.44 of a layer, against the measured 0.5), and the mean absolute error was 0.18 eV (20% of the mean size) in rev-vdW-DF2, 0.33 (37%) in r²SCAN+rVV10, 0.18 (21%) in optB88-vdW and 0.27 (30%) in RPBE. These are too few for a pass.", "A lower arrangement may exist. A fragment that is no step's reactant has seldom had such a start.", "Of 161 random states and tops on covered faces, a search twice as long from another seed found one lower by over 0.1 eV for 29 (18%), by 1.12 eV at most, and only a higher one for 25. It found one for 1 of the 2 that had none.", "In 14 random cases with no spin in the narrower cells, VASP's r²SCAN+rVV10 gave the saddles' heights over their two ends within 0.008 eV of this program's on average (1.0% of their mean size), and 0.04 eV at worst."], "search": "The learned potential PET-MAD relaxed 112 starts, and then 96 changes to the lowest. The starts brought the free molecule down onto the layer, and as that could bond its centre to the surface, 72 more were docked. Another learned potential relaxed the lowest again, with more starts. DFT relaxed 4 of the proposed structures.", "reaction": "Cu(hfac)(vtms)(g) → Cu(hfac)(vtms)*", "its_energy_eV": {"covered": {"rev-vdW-DF2": -2.1, "r²SCAN+rVV10": -2.92, "optB88-vdW": -2.33, "RPBE": 0.24, "range": "3.16 eV, 167% of their mean size (0.82 eV without RPBE)", "signs": "differ, but only by RPBE's"}, "clean": {"rev-vdW-DF2": -3.35, "r²SCAN+rVV10": -3.55, "optB88-vdW": -3.68, "RPBE": -1.24}}, "rise_from_the_clean_face_eV": {"rev-vdW-DF2": 1.26, "r²SCAN+rVV10": 0.63, "optB88-vdW": 1.35, "RPBE": 1.48, "range": "0.85 eV, 72% of their mean size (0.72 eV without RPBE)", "signs": "agree"}, "in_rev-vdW-DF2": {"bonded": "Cu to 4 Cu; O to 1 Cu; C to 1 Cu", "bonded_on_the_clean_face": "Cu to 3 Al; O to 1 Al (×2); C to 1 Al", "bonds_to_the_slab_Å": {"Cu1–Cu(l)": [2.42, 2.6, 2.63, 2.73], "O20–Cu(l)": [1.98], "C22–Cu(l)": [2.14]}, "own_bonds_Å": {"Cu1–C2": 2.2, "Cu1–C5": 2.19, "C2–C5": 1.37, "C5–Si7": 1.89, "Si7–C8": 1.88, "Si7–C12": 1.87, "Si7–C16": 1.88, "O20–C21": 1.28, "C21–C22": 1.43, "C22–C24": 1.43, "Cu1–O25": 2.1, "C24–O25": 1.25, "C24–C26": 1.55, "C26–F27": 1.35, "C26–F28": 1.35, "C26–F29": 1.37, "C21–C30": 1.55, "C30–F31": 1.36, "C30–F32": 1.34, "C30–F33": 1.36}, "bader_charge_e": -0.59, "bader_charges_e": {"Cu1": 0.37, "C2": -0.11, "C5": -0.73, "Si7": 2.79, "C8": -0.72, "C12": -0.72, "C16": -0.7, "O20": -1.11, "C21": 0.78, "C22": -0.14, "C24": 0.89, "O25": -1.14, "C26": 1.71, "F27": -0.64, "F28": -0.62, "F29": -0.64, "C30": 1.73, "F31": -0.64, "F32": -0.64, "F33": -0.61}, "work_function_eV": {"the_layer_alone": 4.73, "with_it": 4.58}, "wavenumbers_cm-1": "25 32 34 39 41 46 51 54 58 62 64 85 89 95 117 121 132 148 154 159 165 168 198 206 214 218 225 245 247 254 294 314 327 330 348 362 413 434 478 496 541 553 560 571 626 630 637 667 674 683 684 709 731 749 767 823 826 835 840 888 926 956 996 1004 1053 1056 1093 1107 1121 1182 1202 1216 1229 1237 1244 1351 1390 1398 1405 1408 1411 1418 1421 1443 1502 1527 2801 2920 2935 2946 2956 2969 3004 3005 3015 3017 3029 3095 3097", "structure_Å": "Cu1 0.00 0.00 3.28; C2 1.45 0.67 4.80; H3 1.45 -0.19 5.47; H4 2.39 0.84 4.26; C5 0.42 1.57 4.75; H6 0.59 2.47 4.13; Si7 -1.00 1.70 6.00; C8 -2.67 1.40 5.19; H9 -3.50 1.57 5.90; H10 -2.76 0.36 4.82; H11 -2.84 2.12 4.36; C12 -0.72 0.49 7.40; H13 -1.53 0.57 8.15; H14 -0.72 -0.55 7.03; H15 0.23 0.67 7.91; C16 -0.94 3.48 6.60; H17 -1.73 3.68 7.34; H18 -1.09 4.18 5.76; H19 0.03 3.72 7.06; O20 2.12 -2.47 4.39; C21 1.50 -3.58 4.49; C22 0.08 -3.78 4.52; H23 -0.25 -4.78 4.79; C24 -0.89 -2.74 4.67; O25 -0.76 -1.50 4.55; C26 -2.26 -3.21 5.23; F27 -2.57 -4.48 4.92; F28 -2.26 -3.10 6.58; F29 -3.28 -2.42 4.77; C30 2.37 -4.78 4.95; F31 1.78 -5.99 4.74; F32 3.58 -4.79 4.37; F33 2.56 -4.66 6.29; Cu(l) 2.26 0.08 1.75; Cu(l) -0.32 0.87 1.04; Cu(l) 0.47 -1.61 1.26; Cu(l) -1.95 -0.91 1.84; Cu(l) 2.65 -2.34 2.49; Cu(l) 0.36 -3.95 2.41"}, "notes": ["Cu(hfac)(vtms)* is bound differently on the clean face (Cu to 3 Al; O to 1 Al (×2); C to 1 Al), so the two faces' values are of unlike states."], "doubts": ["Some of these results are doubtful; see the notes after them."], "notes_on_the_results": {"doubts": ["Cu(hfac)(vtms)* moves distant atoms of the slab or the layer by up to 0.88 Å, so its energy may include a change of the face itself.", "On PET-MAD 22 of 112 starts of Cu(hfac)(vtms)* broke up, so it may split as it lands. Its state is only the lowest that stayed whole.", "On PET-MAD 40 of 112 starts of Cu(hfac)(vtms)* on the clean face broke up, so it may split as it lands. Its state is only the lowest that stayed whole.", "The layer itself may not last. In rev-vdW-DF2 a structure of it in which one of the slab's atoms left its site lay 0.98 eV lower, and was set aside."]}, "run_times": ["a search for a fragment's layers with the learned potential PET-MAD (153 atoms): 6,309 s on 16 vCPUs (AMD EPYC).", "anneals by molecular dynamics, and relaxations with a learned potential, and not DFT (150 atoms): 49 s on one shared H100.", "relaxations with a learned potential, and not DFT, 2 runs (150 to 183 atoms): 2 to 93 s each on one shared H100.", "rev-vdW-DF2 relaxation of a slab in our DFT code, 9 runs (150 to 183 atoms): 174 to 3,506 s each on 16 vCPUs (AMD EPYC, Intel Xeon).", "a run of our DFT code that needed more memory, 4 runs (150 to 183 atoms): 396 to 756 s each on 16 vCPUs (AMD EPYC, Intel Xeon).", "rev-vdW-DF2 single point on a slab in our DFT code, with a search for lower electronic states, 4 runs (150 to 183 atoms): 273 to 663 s each on 32 vCPUs (AMD EPYC, Intel Xeon).", "a search for a fragment's poses with the learned potential PET-MAD (183 atoms): 3,683 s on 16 vCPUs (AMD EPYC).", "r²SCAN+rVV10 single point on a slab in our DFT code, with a search for lower electronic states, 3 runs (150 to 183 atoms): 701 to 1,049 s each on 16 vCPUs (Intel Xeon).", "optB88-vdW single point on a slab in our DFT code, with a search for lower electronic states, 3 runs (150 to 183 atoms): 149 to 218 s each on 16 vCPUs (AMD EPYC).", "RPBE single point on a slab in our DFT code, with a search for lower electronic states, 3 runs (150 to 183 atoms): 150 to 855 s each on 16 vCPUs (AMD EPYC, Intel Xeon).", "rev-vdW-DF2 single point on a slab in our DFT code, with a search for lower electronic states, 2 runs (150 atoms): 91 to 217 s each on 16 vCPUs (Intel Xeon).", "rev-vdW-DF2 force constants of an adsorbate by finite differences in our DFT code, 6 runs (183 atoms): 1,749 to 3,669 s each on 16 vCPUs (AMD EPYC, Intel Xeon)."]}